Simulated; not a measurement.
{"formula": "SiO2", "space_group": "P6_3/mmc", "property": "relaxed structure and formation energy", "method": {"name": "r²SCAN", "program": "dft", "known_error": "On oxides and halides in our tests, it missed measured formation enthalpies by 0.07 eV per atom and volumes by 1% on average. Its competing phases and elements may have used any of our builds. Put on one zero, their energies agreed within 0.13 meV per atom in nine of ten, but about one magnetic run in fifty ended in another state."}, "notes": ["A learned potential took the relaxation's first steps, and DFT finished it. No distortion of lower symmetry was looked for, except any that an order of spins or orbitals brings, so the crystal may be unstable against one.", "The hull is built from a list of measured and predicted phases of these elements, in the same method. Most of those were relaxed by a learned potential and then loosely by DFT, which in a few left the potential's cell as it was.", "A label such as O1 counts that element's sites, in the structure's order.", "The formation energy is relative to diamond Si and O₂ molecules.", "The gap in r²SCAN is typically 20 to 30% too narrow, by our tests."], "values": {"formation_energy_eV_per_atom": -2.998, "energy_above_hull_meV_per_atom": 24, "cohesive_energy_eV_per_atom": 6.45, "band_gap_eV": 6.06, "gap_is_direct": true, "least_direct_gap_eV": 6.06, "density_g_per_cm3": 1.97, "volume_Å3_per_atom": 16.89, "magnetic_order": "none", "dimensions_of_bonding": 3, "is_polar": false, "nearest_neighbours_Å": {"Si–O": 1.6}, "neighbours": {"Si": "4 O at 1.60 Å [SiO₄ tetrahedron]", "O1": "2 Si at 1.60 Å (180° apart)", "O2": "2 Si at 1.60 Å (180° apart)"}, "shortest_distances_of_other_pairs_Å": {"Si–Si": 3.2}, "lowest_mixture_of_other_formulas": [{"formula": "Si6O13", "space_group": "C2/m", "share_of_atoms": 0.745, "formation_energy_eV_per_atom": -2.693, "structure_is_from": "the Materials Project"}, {"formula": "Si5O8", "space_group": "P1", "share_of_atoms": 0.255, "formation_energy_eV_per_atom": -2.453, "structure_is_from": "the Materials Project"}], "energy_above_that_mixture_meV_per_atom": -366}, "measured": ["Measured on SiO2 (α-quartz, P3121): band gap 8.9 eV.", "Measured on SiO2 (phase not stated): band gap 9.0 eV (300 K).", "Measured on SiO2 (phase not stated): cohesive energy 445.8 kcal/mol, or 6.444 eV per atom (crystalline).", "Measured on SiO2 (α-quartz, P3121): cohesive energy 1857 kJ/mol (298 K, atomisation enthalpy at 25 °C).", "Measured on SiO2 (phase not stated): cohesive energy 424 kcal/mol, or 6.13 eV per atom.", "Measured: density 2.2 g/cm³ (high tridymite, given as specific gravity).", "Measured: density 2.2 g/cm³ (high tridymite, high-temperature form).", "Measured on SiO2 (cristobalite): formation enthalpy -909.5 kJ/mol (298 K).", "Measured on SiO2 (phase not stated): formation enthalpy -910.9 kJ/mol (298.15 K, solid).", "Measured on SiO2 (low-temperature quartz, P3121): formation enthalpy -911.5 kJ/mol (298 K).", "Measured on SiO2 (P3221): optical gap 8.5 eV (the onset of absorption, not the exciton's peak, at 80 K, by optical absorption, on a single crystal).", "Measured on SiO2 (P42/mnm): optical gap 8.75 eV (single crystal, 290 K, optical absorption threshold).", "Measured: volume 15.23 Å³/atom (diffraction)."], "structure": {"cell": {"a": 5.234, "c": 8.541}, "sites": [["Si", "4f", "1/3", "2/3", 0.0624], ["O", "2c", "1/3", "2/3", 0.25], ["O", "6g", 0.5, 0, 0]], "relaxed_in": "r²SCAN", "before_relaxation": {"source": "a calculated one from the Materials Project", "space_group": "P6_3/mmc", "cell": {"a": 5.233, "c": 8.54}, "sites": [["Si", "4f", "1/3", "2/3", 0.0624], ["O", "2c", "1/3", "2/3", 0.25], ["O", "6g", 0.5, 0, 0]]}}, "notes_on_the_results": {"notes": ["Through its 4 O, Si shares corners with 4 Si (Si–O–Si 180°).", "The crystal lies 24 meV per atom above another structure of this formula, a measured one (COD 9005017) in space group P3_221. That structure has a formation energy of −3.021 eV per atom and 12.6 Å³ per atom, and is listed with 9 atoms in its primitive cell. On its own mesh of k-points, that structure's gap is 6.6 eV in r²SCAN.", "No moments survive from a start with parallel spins.", "The band gap is direct, at Γ."]}, "run_times": {"relaxation_and_ground_state": ["The learned potential PET-MAD, first guess at the structure, which DFT may not use (12 atoms): 12 s on 4 vCPUs (AMD EPYC).", "r²SCAN single point, 2 runs (12 atoms): 6 s (245 k-points) and 11 s (75 k-points, spin-polarised) on 4 vCPUs (AMD EPYC).", "r²SCAN relaxation (12 atoms, 75 k-points, 4 steps): 8 s on 4 vCPUs (AMD EPYC).", "r²SCAN single point with band energies, 2 runs (12 atoms, 75 k-points): 7 s (bands at 8 k-points) and 11 s (bands at 48 k-points) on 4 vCPUs (AMD EPYC).", "Together these used 3.7 vCPU-minutes."]}}